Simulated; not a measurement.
{"formula": "BiP5", "space_group": "P2_1/m", "property": "orbital make-up of the electronic states", "method": {"name": "r²SCAN, with Löwdin's projections of the states", "program": "our DFT code", "known_error": "In our tests on 61 crystals, our DFT code and VASP agreed within 0.05 eV on a centre and 1 point on a share nine times in ten, but another choice of orbitals often changes a share by 10 to 60% of itself, and typically moves a centre by 0.1 eV, or by 0.3 for an early metal's d and 0.7 for a metal's p."}, "notes": ["Our DFT code projects the states on free atoms' orbitals, made orthogonal by Löwdin's method, and our own script averages over energy, so counts and shares are approximate.", "A shell's centre is the mean energy of the middle 80% of its filled states, over all its element's atoms, and its marks are the means around their 10% and 90% points. Its count includes its share of the bonds, so a formally empty shell has one too.", "Energies are from the Fermi level, and states are counted down to −17 eV. A shell may have gaps between its marks, so its centre is a mean and needn't be a level. Weight in a distant band can pull a mark far out, and the centre too.", "Densities of states are of both spins, and are converged to about 5%, except beside narrow peaks and in dips. Those at the Fermi level are averaged over about 0.1 eV, so beside a steep edge they take in its tail.", "The rest of the states lies in shells that aren't named, such as most elements' outer s, or in no orbital, as between the atoms.", "These states are calculated without spin–orbit coupling, which would split Bi 6p."], "caution": "The crystal's structure or ground state is in some doubt; see the notes after the results.", "structure": {"cell": {"a": 5.068, "b": 9.592, "c": 5.591, "beta": 101.73}, "sites": [["Bi", "2e", 0.0215, 0.25, 0.4153], ["P", "2e", 0.3221, 0.25, 0.8982], ["P", "4f", 0.2961, 0.5193, 0.4002], ["P", "4f", 0.37, 0.585, 0.0455]], "relaxed_in": "r²SCAN", "starting_structure": "a calculated one from the Open Quantum Materials Database"}, "values": {"filled_shells": {"Bi 6s": {"electrons_per_atom": 1.9, "centre_eV": -11.22, "lower_mark_eV": -13.0, "upper_mark_eV": -4.9}, "Bi 6p": {"electrons_per_atom": 2.5, "centre_eV": -4.2, "lower_mark_eV": -9.1, "upper_mark_eV": -1.6}, "P 3p": {"electrons_per_atom": 3.4, "centre_eV": -4.58, "lower_mark_eV": -10.8, "upper_mark_eV": -1.5}}, "states_at_the_fermi_level_per_eV_per_atom": 0.032, "mean_states_per_eV_per_atom_in_ranges_from_the_fermi_level": {"−1.5 to 0 eV": 0.24, "−0.3 to 0 eV": 0.036, "0 to 0.3 eV": null, "0 to 1.5 eV": 0.36}, "shares_at_the_fermi_level_percent": {"P 3p": 53, "Bi 6p": 27, "Bi 6s": 2, "the rest": 17}, "states_at_the_fermi_level_per_eV_per_atom_of_its_element": {"Bi 6s": 0.004, "Bi 6p": 0.052, "P 3p": 0.02}}, "ground_state": {"method": "r²SCAN", "program": "our DFT code", "energy_above_hull_meV_per_atom": 55, "magnetic_order": "none"}, "notes_on_the_results": {"notes": ["No value is given for the mean density of states from 0 to 0.3 eV, since the k-mesh may be too coarse for it.", "Within 1.5 eV of the Fermi level the density of states, per eV and atom and averaged over about 0.1 eV, is highest (0.65) at +1.25 eV. Within 1.5 eV of the Fermi level it is lowest (0.021) at −0.05 eV.", "The remaining notes are on the crystal's structure and ground state.", "The ground state's bands, in r²SCAN, touch or overlap only slightly, and that functional can close a real gap.", "Spin–orbit coupling takes the ground state's density of states at the Fermi level from 0.03 to 0.08 per eV per atom. The coupling's change in the states at the Fermi level is only rough, above all near a band's edge, since its tetrahedra aren't corrected for the bands' curvature."]}, "run_times": {"this_property": ["Our DFT code, r²SCAN single point with density of states (12 atoms, 196 k-points, 1,092-point k-mesh for the density of states): 26 s on 16 vCPUs (AMD EPYC)."]}}